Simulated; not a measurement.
{"material": "amorphous SiO₂/largely crystalline HfO₂ with an oxide layer of 50% Ac and 50% Ge", "family": "dipole layers between amorphous silica and largely crystalline hafnia", "design": {"dopant": "Ge", "codopant": "Ac", "share": 50}, "added_cations_1e14_per_cm2": {"Ac": 3.63, "Ge": 3.63}, "method": "Learned potentials made this structure. NEP89 quenched the two films, and PET-MAD relaxed them, and then, with every mass set to 25 u, melted the middle of the stack at 5000 K, held it at 3200 K for 4.5 ps, cooled it to 1400 K in 9 ps and then to 100 K, and relaxed it. r²SCAN at 500 eV (PAW, Γ point, dipole correction) then relaxed it for up to 12 steps, towards 0.12 eV/Å. Atoms tagged 0 stayed where the potentials put them, and those tagged 2 moved as one body. The undoped stacks' and crystalline oxides' values were calculated beforehand in the DFT code, with the same PAW files. A threshold shift is the vacuum step of a blank, which is the same stack with a layer of HfO₂, less this stack's.", "check_against_measurements": "This method missed its check: for six elements, differences between mean shifts were 0.32 V off, where 0.25 was allowed and predicting no change gives 0.44. That supports a large change's direction, and not its size. The other quantities are unchecked. No measured shift was compared for Ac. No measured shift was compared for Ge.", "limits": "There is no silicon channel, gate metal or fixed charge, and the layer was put at the interface by hand. The potentials have no explicit long-range electrostatics. PET-MAD's energies favour large dipoles more than r²SCAN's do, so it probably exaggerates differences between layers. The slab's free faces can set its gap. The melt's height is fixed by an assumed volume for each oxide, which the added thickness mostly repeats.", "note": "This is one small glass. Its step scatters from glass to glass by 0.6 to 1.2 V, depending on the layer, so only the mean of many is a prediction. A state's shares are as the DFT code divides it among the atoms, and another division would give other shares.", "zero_of_the_shifts": "The blank only adds HfO₂ to HfO₂, which should shift nothing, yet its vacuum step lies 0.26 ± 0.05 V from that of the stack with no layer, for an unknown cause. So the zero of these shifts is unsure by about that much, and those from the blank were mostly more negative than the measured ones.", "threshold_shift_of_all_cells_V": {"mean": -0.442, "standard_error": 0.082, "cells": 124, "mean_from_the_stack_with_no_layer": -0.177}, "r2SCAN": {"vacuum_step_hafnia_less_silica_eV": -0.816, "slab_gap_eV": 4.282, "highest_filled_state_shares": {"O": 0.94, "Si": 0.0, "Hf": 0.04, "Ac": 0.02, "Ge": 0.0}, "lowest_empty_state_shares": {"O": 0.39, "Si": 0.0, "Hf": 0.61, "Ac": 0.0, "Ge": 0.0}, "threshold_shift_V": -0.536, "largest_force_left_eV_per_angstrom": 0.063, "dopants": {"Ac": {"effective_coordination_number": 6.0, "oxygen_bond_angstrom": 2.566, "share_of_its_oxygens_on_Si": 0.11, "share_of_its_oxygens_on_Hf": 0.63}, "Ge": {"effective_coordination_number": 4.04, "oxygen_bond_angstrom": 1.77, "share_of_its_oxygens_on_Si": 0.24, "share_of_its_oxygens_on_Hf": 0.47}}, "Si_O_Si_bridges": 46, "oxygens_on_one_Si": 4, "O_O_bonds": 0}, "structure_from_the_learned_potentials": {"cell_angstrom": [10.5, 10.5, 29.0], "elements": "O O O O Si O O Si O Si O Si O O O O O Si Si O O Si Si Si O Si O O O Si O O O Si Si O O O Si O Si O O Si O Si O O Si O O O O O Si O O O O O O Si O Si Si O O O Si O O Si O O Hf O O O O O Hf O Hf Hf O O O Hf Hf O Hf Hf O O Hf Hf O O O O O O O O O Hf O O Hf Hf O O O O O O O Hf O O O Hf Hf Hf O Hf Hf O O O Hf O O O Hf O O O Hf O Hf O Hf O O O Ac Ge O O Ac O Ge O O O Ge O O Ac Ac Ge O O O O", "tags": "1110101011001110101010100111111101010000011100000000000110011100111100011122121222121121222221111111221212212122121121211121112222122112211121221111111111111111111111", "positions_angstrom": [[2.358, 5.718, 11.563], [7.779, 8.372, 9.516], [9.775, 2.467, 11.88], [5.884, 2.443, 5.372], [0.636, 1.774, 11.373], [0.564, 1.267, 5.286], [7.215, 2.007, 12.065], [8.22, 1.629, 8.172], [8.811, 6.07, 9.327], [2.901, 6.007, 10.044], [4.979, 0.571, 7.137], [3.121, 4.092, 7.554], [3.676, 0.767, 11.899], [0.522, 9.223, 9.649], [1.198, 8.096, 11.959], [8.508, 2.124, 5.132], [9.298, 9.064, 11.582], [9.2, 8.319, 5.749], [1.617, 8.373, 8.836], [8.0, 7.351, 5.143], [5.571, 0.852, 9.79], [5.835, 0.018, 8.39], [7.859, 8.496, 11.137], [1.862, 1.843, 8.649], [3.276, 1.653, 5.503], [4.312, 8.016, 8.834], [8.39, 2.068, 9.7], [3.22, 4.791, 9.036], [10.196, 5.844, 11.623], [1.06, 6.488, 12.228], [8.065, 4.321, 11.163], [1.663, 6.849, 9.398], [7.012, 6.582, 7.42], [8.722, 5.786, 10.937], [3.934, 6.487, 6.041], [3.077, 9.032, 9.107], [9.583, 1.3, 7.368], [5.411, 6.386, 5.347], [4.66, 1.943, 6.321], [0.157, 7.94, 5.1], [6.974, 6.236, 5.818], [0.767, 0.228, 11.825], [3.221, 1.773, 9.479], [8.346, 2.728, 11.167], [1.915, 0.639, 7.557], [9.534, 1.0, 5.765], [1.792, 3.168, 7.686], [2.84, 7.321, 5.182], [8.152, 7.243, 8.38], [7.395, 0.229, 7.984], [2.162, 9.77, 5.296], [4.149, 7.168, 7.483], [7.429, 4.682, 5.5], [3.195, 5.057, 6.266], [1.643, 8.293, 5.679], [3.507, 2.733, 14.039], [4.26, 6.941, 10.064], [9.048, 9.944, 5.498], [7.467, 2.858, 7.414], [7.775, 6.935, 11.626], [4.445, 2.944, 11.491], [4.349, 1.53, 10.578], [4.41, 3.12, 7.41], [1.981, 0.748, 5.912], [3.307, 2.274, 12.526], [0.687, 1.856, 9.753], [5.572, 8.967, 8.648], [1.789, 2.627, 12.107], [7.337, 3.072, 5.806], [9.196, 7.953, 7.352], [1.437, 8.235, 7.276], [0.342, 9.284, 11.263], [5.774, 0.812, 13.922], [10.163, 0.944, 19.576], [2.264, 0.31, 23.472], [0.512, 6.709, 23.897], [7.556, 3.161, 16.01], [2.268, 9.557, 21.888], [2.385, 3.118, 18.187], [5.765, 9.564, 21.885], [9.263, 0.311, 23.47], [5.765, 7.037, 22.086], [9.096, 9.859, 19.784], [5.764, 0.314, 23.469], [7.606, 3.07, 20.27], [9.344, 3.34, 18.003], [5.764, 1.787, 22.079], [8.873, 9.963, 15.625], [7.516, 8.151, 22.368], [7.515, 4.268, 23.842], [5.764, 5.563, 23.474], [0.516, 2.896, 22.37], [4.016, 4.268, 23.845], [0.749, 6.591, 16.467], [7.718, 7.153, 18.518], [0.512, 7.426, 18.364], [2.214, 8.46, 18.096], [5.941, 7.964, 18.113], [2.906, 8.148, 15.284], [2.046, 0.638, 18.521], [0.515, 4.266, 23.842], [9.265, 7.032, 22.076], [3.715, 1.578, 16.369], [7.518, 6.711, 23.896], [9.567, 6.198, 19.183], [7.515, 2.901, 22.368], [2.265, 7.029, 22.082], [9.226, 8.662, 18.083], [4.013, 8.149, 22.372], [9.141, 4.332, 19.771], [7.515, 9.518, 23.844], [0.513, 9.516, 23.839], [7.137, 0.341, 16.396], [2.265, 1.779, 22.081], [7.194, 5.367, 19.249], [7.514, 8.367, 20.231], [4.012, 6.709, 23.9], [7.667, 1.812, 17.56], [9.266, 1.782, 22.081], [0.008, 8.887, 15.141], [4.299, 5.252, 19.208], [2.451, 4.367, 19.762], [4.014, 2.9, 22.37], [3.925, 1.586, 18.514], [9.604, 0.962, 16.908], [0.531, 1.972, 18.145], [2.264, 5.56, 23.474], [5.764, 4.315, 21.887], [4.014, 1.459, 23.896], [4.016, 9.518, 23.846], [5.786, 4.017, 19.753], [7.514, 1.461, 23.894], [9.262, 9.56, 21.886], [0.525, 3.434, 20.087], [5.667, 9.518, 19.597], [9.266, 4.309, 21.884], [0.514, 1.458, 23.9], [0.522, 8.628, 20.158], [2.462, 9.566, 19.767], [4.035, 8.308, 20.207], [9.264, 5.562, 23.468], [7.374, 8.526, 15.083], [0.516, 8.146, 22.368], [2.267, 4.308, 21.889], [5.593, 6.303, 15.489], [3.747, 4.432, 16.003], [9.653, 4.555, 15.685], [7.141, 0.453, 12.939], [7.844, 5.468, 14.236], [1.746, 5.964, 18.94], [5.838, 3.897, 14.651], [8.226, 6.386, 16.682], [2.813, 2.98, 15.806], [0.99, 6.36, 13.857], [6.836, 9.542, 11.86], [8.599, 0.302, 13.882], [1.251, 7.666, 15.12], [4.835, 10.322, 17.899], [1.073, 2.915, 15.938], [4.908, 9.935, 15.59], [3.829, 6.64, 17.317], [7.245, 6.798, 15.241], [4.008, 2.97, 20.262], [4.096, 0.349, 20.133], [5.794, 2.624, 18.248], [7.39, 0.305, 19.199]]}, "structure_after_r2SCAN": {"cell_angstrom": [10.5, 10.5, 29.0], "elements": "O O O O Si O O Si O Si O Si O O O O O Si Si O O Si Si Si O Si O O O Si O O O Si Si O O O Si O Si O O Si O Si O O Si O O O O O Si O O O O O O Si O Si Si O O O Si O O Si O O Hf O O O O O Hf O Hf Hf O O O Hf Hf O Hf Hf O O Hf Hf O O O O O O O O O Hf O O Hf Hf O O O O O O O Hf O O O Hf Hf Hf O Hf Hf O O O Hf O O O Hf O O O Hf O Hf O Hf O O O Ac Ge O O Ac O Ge O O O Ge O O Ac Ac Ge O O O O", "tags": "1110101011001110101010100111111101010000011100000000000110011100111100011122121222121121222221111111221212212122121121211121112222122112211121221111111111111111111111", "positions_angstrom": [[2.414, 5.567, 11.464], [7.76, 8.318, 9.527], [9.809, 2.353, 11.888], [5.884, 2.443, 5.372], [0.652, 1.617, 11.397], [0.564, 1.267, 5.286], [7.313, 1.832, 12.158], [8.22, 1.629, 8.172], [8.805, 6.016, 9.258], [2.974, 5.969, 10.006], [4.979, 0.571, 7.137], [3.121, 4.092, 7.554], [3.583, 0.489, 11.737], [0.516, 9.106, 9.666], [1.238, 7.903, 11.94], [8.508, 2.124, 5.132], [9.326, 8.799, 11.599], [9.2, 8.319, 5.749], [1.64, 8.33, 8.835], [8.0, 7.351, 5.143], [5.579, 0.824, 9.789], [5.835, 0.018, 8.39], [7.869, 8.31, 11.149], [1.862, 1.843, 8.649], [3.276, 1.653, 5.503], [4.332, 8.012, 8.834], [8.396, 1.945, 9.721], [3.313, 4.761, 9.013], [10.236, 5.702, 11.452], [1.093, 6.276, 12.138], [8.083, 4.172, 11.055], [1.741, 6.792, 9.335], [7.012, 6.582, 7.42], [8.733, 5.64, 10.852], [3.934, 6.487, 6.041], [3.087, 9.016, 9.111], [9.583, 1.3, 7.368], [5.411, 6.386, 5.347], [4.66, 1.943, 6.321], [0.157, 7.94, 5.1], [6.974, 6.236, 5.818], [0.717, 0.064, 11.831], [3.25, 1.822, 9.447], [8.371, 2.596, 11.193], [1.915, 0.639, 7.557], [9.534, 1.0, 5.765], [1.792, 3.168, 7.686], [2.84, 7.321, 5.182], [8.152, 7.243, 8.38], [7.395, 0.229, 7.984], [2.162, 9.77, 5.296], [4.149, 7.168, 7.483], [7.429, 4.682, 5.5], [3.195, 5.057, 6.266], [1.643, 8.293, 5.679], [3.513, 2.067, 14.135], [4.31, 6.931, 10.052], [9.048, 9.944, 5.498], [7.467, 2.858, 7.414], [7.751, 6.738, 11.571], [4.459, 2.674, 11.661], [4.312, 1.414, 10.57], [4.41, 3.12, 7.41], [1.981, 0.748, 5.912], [3.286, 1.896, 12.593], [0.72, 1.764, 9.777], [5.581, 8.963, 8.615], [1.808, 2.411, 12.185], [7.337, 3.072, 5.806], [9.196, 7.953, 7.352], [1.437, 8.235, 7.276], [0.355, 9.094, 11.288], [5.906, 0.477, 13.957], [10.38, -0.025, 19.431], [2.553, -0.688, 23.362], [0.801, 5.711, 23.786], [7.771, 2.302, 15.95], [2.557, 8.559, 21.778], [2.716, 2.189, 18.048], [6.054, 8.566, 21.774], [9.552, -0.687, 23.36], [6.054, 6.039, 21.975], [9.34, 8.89, 19.683], [6.053, -0.684, 23.359], [7.878, 2.088, 20.167], [9.589, 2.404, 17.912], [6.053, 0.789, 21.969], [9.085, 9.272, 15.396], [7.805, 7.153, 22.258], [7.804, 3.27, 23.731], [6.053, 4.565, 23.363], [0.805, 1.898, 22.26], [4.305, 3.27, 23.735], [0.93, 5.844, 16.331], [8.011, 6.182, 18.411], [0.776, 6.477, 18.292], [2.439, 7.557, 18.007], [6.25, 7.014, 18.039], [3.137, 7.413, 15.224], [2.306, -0.26, 18.508], [0.804, 3.268, 23.732], [9.554, 6.034, 21.966], [3.956, 0.703, 16.307], [7.807, 5.713, 23.785], [9.848, 5.207, 19.064], [7.804, 1.903, 22.258], [2.554, 6.031, 21.972], [9.506, 7.685, 18.041], [4.302, 7.151, 22.262], [9.409, 3.36, 19.669], [7.804, 8.521, 23.733], [0.802, 8.518, 23.729], [7.361, -0.524, 16.287], [2.554, 0.782, 21.971], [7.493, 4.372, 19.122], [7.79, 7.376, 20.145], [4.302, 5.711, 23.79], [7.917, 0.943, 17.463], [9.555, 0.784, 21.971], [0.293, 8.301, 15.054], [4.575, 4.312, 19.154], [2.756, 3.432, 19.641], [4.303, 1.902, 22.26], [4.214, 0.604, 18.43], [9.829, 0.088, 16.8], [0.784, 1.05, 18.046], [2.553, 4.562, 23.364], [6.053, 3.317, 21.776], [4.303, 0.462, 23.786], [4.305, 8.52, 23.735], [6.056, 3.065, 19.646], [7.803, 0.463, 23.784], [9.551, 8.562, 21.775], [0.822, 2.447, 19.949], [5.956, 8.543, 19.478], [9.555, 3.311, 21.774], [0.804, 0.46, 23.79], [0.815, 7.639, 20.09], [2.74, 8.612, 19.675], [4.297, 7.324, 20.093], [9.553, 4.564, 23.358], [7.755, 7.737, 14.836], [0.805, 7.148, 22.257], [2.556, 3.31, 21.779], [5.81, 5.659, 15.294], [4.021, 3.617, 16.088], [9.827, 3.663, 15.59], [7.271, 0.208, 12.958], [8.071, 4.669, 14.077], [2.022, 4.983, 18.761], [5.977, 3.113, 14.548], [8.41, 5.549, 16.532], [3.029, 2.182, 15.988], [1.082, 5.929, 13.707], [6.856, 9.363, 11.847], [8.763, -0.096, 13.794], [1.462, 7.018, 15.094], [5.058, 9.328, 17.777], [1.275, 2.04, 15.992], [5.147, 9.136, 15.425], [4.131, 5.843, 17.256], [7.496, 6.02, 15.06], [4.281, 1.991, 20.16], [4.407, -0.63, 20.044], [6.048, 1.67, 18.168], [7.631, -0.682, 19.101]]}, "run_times": ["melt and quench of 2 cells with the learned potential PET-MAD, 64 runs (166 atoms): 2,563 to 6,130 s each on 4 vCPUs (AMD EPYC, Intel Xeon).", "r²SCAN relaxation, 128 runs (166 atoms): 280 to 3,673 s each on 16 vCPUs (AMD EPYC, Intel Xeon).", "HSE06 single point, 4 runs (166 atoms): 729 to 1,142 s each on 16 vCPUs (AMD EPYC)."]}